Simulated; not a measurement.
{"material": "amorphous Al₁O₁.₀₉N₀.₂₇ on GaAs", "family": "amorphous insulators on silicon, germanium and other cubic channels", "design": {"channel": "GaAs", "host": "Al", "guest": null, "share": 0.3, "nitrogen": 0.2}, "what": "one periodic stack of amorphous Al₁O₁.₀₉N₀.₂₇ and GaAs(001), with two interfaces", "formula": "Al69Ga48As40N21O84", "method": "A stack is periodic, with two abrupt interfaces on GaAs(001), and has no native oxide, interlayer, hydrogen or fixed charge. Both of the channel's faces end in Ga. The insulator has just enough extra anions to take the electrons of the faces' cut bonds. The insulator was melted and quenched between the faces by the learned potential PET-MAD, with every mass set to 25 u, under restraints that keep the channel whole, its back bonds free of anions, the anions apart and the film unpolarised. Then r²SCAN relaxed it for up to about eight steps at one k-point, with the channel's inner planes held, and lined up the two sides by the potentials at their atoms. The insulator's edges are medians over 6 cells of the glass alone, which PET-MAD quenched and r²SCAN relaxed. They are from PBE0 with 1/ε∞ of exact exchange, in one snapshot of PET-MAD's zero-point and 300 K vibrations. The channel's edges are HSE06's at r²SCAN's lattice, with the valence edge raised as spin–orbit coupling raises r²SCAN's. The code is our DFT code, but for the channel's lattice and spin–orbit shift and the glass's ε∞, which are VASP's.", "check_against_measurements": {"summary": "This method failed its check, against internal photoemission from one group on 12 channels and photoemission from seven groups on silicon. Between channels, a change in the insulator's conduction edge over the channel's valence edge was 0.68 eV off (root mean square), where 0.5 was allowed and predicting no change gives 0.70. A change of insulator was 0.69 eV off for electrons, against 0.64, and 0.87 for holes, against 0.92. Without silica, both were about twice as far off as predicting no change. Against internal photoemission, the conduction edges of insulators other than silica lay 0.5 eV too low on silicon, on average, and 0.5 eV too high on germanium. Barriers for holes were 0.7 eV too high on average, and Al₂O₃'s and HfO₂'s on silicon 0.9 to 2.3 eV too high. Nine of the alloy channels weren't compared, SiGe among them. The channel's gap, which the barrier for electrons subtracts, is unchecked, as are the density, the permittivity and the bonds.", "properties": {}}, "caveats": ["The potential feels no long-range field, and it sets where the ions near the interface end up, and so the interface's dipole. Melting eight pairs again in r²SCAN moved their mean barriers by up to 0.7 eV, and the standard errors leave that out.", "A stack has a gap if r²SCAN gives it over 0.3 eV at its one k-point. The others are averaged in, and the mean is unsound if they are the majority.", "By our own rule, a cell is partly crystallised if its cations' strongest Bragg peak is over half a perfect crystal's. Glassy ones have 0.15 to 0.4 of it, and some lie between.", "The hybrid's gaps of these glasses can miss those of real films by about 2 eV either way. Silica's is 9.9 eV against a measured 8.9 (Afanas'ev and Stesmans, 2000)."], "against_photoemission": "This very pair wasn't compared. In the check's Al₂O₃ on GaAs, the insulator's conduction edge over the channel's valence edge is 0.12 eV below one group's measured value, and the barrier for holes is 1.19 eV above what follows from that group's gap of the insulator. Nitrogen moves the valence edge, and this design may miss by another amount.", "this_stack": {"electron_barrier_ev": 1.748, "hole_barrier_ev": 2.941, "r2scan_gap_at_one_k_point_ev": 0.198}, "mean_of_all_stacks": {"electron_barrier_ev": 1.871, "hole_barrier_ev": 2.823, "percent_with_a_gap": 90.0}, "partly_crystallised": false, "strongest_bragg_peak_of_the_cations": 0.217, "mean_atom_of_the_channel_faces": {"bonds_to_insulator_anions": 1.938, "bonds_to_insulator_cations": 0.375, "bonds_along_the_face": 0.0, "share_with_under_four_bonds": 0.062}, "largest_force_left_ev_angstrom": 0.121, "quench_ps": 14.1, "structure_from_learned_potential": {"lattice_angstrom": [[11.336, 0.0, 0.0], [0.0, 11.336, 0.0], [0.0, 0.0, 32.908]], "sites_fractional": [["Ga", 0.9912, 0.9859, 0.4326], ["Ga", 0.2294, 0.2685, 0.4411], ["Ga", 0.0227, 0.5267, 0.4221], ["Ga", 0.2197, 0.7687, 0.4441], ["Ga", 0.5314, 0.0256, 0.4173], ["Ga", 0.7385, 0.2402, 0.4308], ["Ga", 0.4807, 0.4772, 0.4305], ["Ga", 0.7721, 0.7649, 0.4367], ["As", 0.132, 0.3782, 0.3847], ["As", 0.3697, 0.1393, 0.3899], ["As", 0.1315, 0.885, 0.3885], ["As", 0.3754, 0.6392, 0.3945], ["As", 0.6257, 0.3753, 0.3874], ["As", 0.8842, 0.1323, 0.3896], ["As", 0.6402, 0.8694, 0.3859], ["As", 0.8743, 0.6364, 0.3854], ["Ga", 0.0052, 0.2553, 0.3446], ["Ga", 0.2566, 0.0083, 0.3457], ["Ga", 0.006, 0.7551, 0.345], ["Ga", 0.2597, 0.5107, 0.347], ["Ga", 0.4986, 0.2517, 0.3445], ["Ga", 0.7578, 0.0047, 0.3451], ["Ga", 0.5018, 0.7469, 0.3467], ["Ga", 0.7522, 0.505, 0.345], ["As", 0.125, 0.125, 0.3014], ["As", 0.375, 0.375, 0.3014], ["As", 0.125, 0.625, 0.3014], ["As", 0.375, 0.875, 0.3014], ["As", 0.625, 0.125, 0.3014], ["As", 0.875, 0.375, 0.3014], ["As", 0.625, 0.625, 0.3014], ["As", 0.875, 0.875, 0.3014], ["Ga", 0.0, 0.0, 0.2584], ["Ga", 0.25, 0.25, 0.2584], ["Ga", 0.0, 0.5, 0.2584], ["Ga", 0.25, 0.75, 0.2584], ["Ga", 0.5, 0.0, 0.2584], ["Ga", 0.75, 0.25, 0.2584], ["Ga", 0.5, 0.5, 0.2584], ["Ga", 0.75, 0.75, 0.2584], ["As", 0.125, 0.375, 0.2153], ["As", 0.375, 0.125, 0.2153], ["As", 0.125, 0.875, 0.2153], ["As", 0.375, 0.625, 0.2153], ["As", 0.625, 0.375, 0.2153], ["As", 0.875, 0.125, 0.2153], ["As", 0.625, 0.875, 0.2153], ["As", 0.875, 0.625, 0.2153], ["Ga", 0.0, 0.25, 0.1722], ["Ga", 0.25, 0.0, 0.1722], ["Ga", 0.0, 0.75, 0.1722], ["Ga", 0.25, 0.5, 0.1722], ["Ga", 0.5, 0.25, 0.1722], ["Ga", 0.75, 0.0, 0.1722], ["Ga", 0.5, 0.75, 0.1722], ["Ga", 0.75, 0.5, 0.1722], ["As", 0.125, 0.125, 0.1292], ["As", 0.375, 0.375, 0.1292], ["As", 0.125, 0.625, 0.1292], ["As", 0.375, 0.875, 0.1292], ["As", 0.625, 0.125, 0.1292], ["As", 0.875, 0.375, 0.1292], ["As", 0.625, 0.625, 0.1292], ["As", 0.875, 0.875, 0.1292], ["Ga", 0.9995, 0.0025, 0.0856], ["Ga", 0.2412, 0.2585, 0.0857], ["Ga", 0.0032, 0.4959, 0.0867], ["Ga", 0.259, 0.7502, 0.0839], ["Ga", 0.5051, 0.9945, 0.0839], ["Ga", 0.7564, 0.2466, 0.0842], ["Ga", 0.5012, 0.505, 0.0861], ["Ga", 0.7433, 0.7603, 0.0845], ["As", 0.125, 0.3867, 0.0377], ["As", 0.3802, 0.1361, 0.0485], ["As", 0.1433, 0.8939, 0.0434], ["As", 0.3937, 0.6344, 0.0379], ["As", 0.6424, 0.3925, 0.0459], ["As", 0.8868, 0.1262, 0.0381], ["As", 0.6259, 0.8779, 0.0328], ["As", 0.8861, 0.6357, 0.0498], ["Ga", 0.0271, 0.2386, 0.9908], ["Ga", 0.2513, 0.0441, 0.0003], ["Ga", 0.009, 0.7661, 0.0098], ["Ga", 0.277, 0.5053, 0.996], ["Ga", 0.494, 0.2831, 0.0114], ["Ga", 0.7826, 0.9856, 0.992], ["Ga", 0.545, 0.7142, 0.9837], ["Ga", 0.7574, 0.536, 0.0032], ["O", 0.1896, 0.1238, 0.876], ["N", 0.6224, 0.6191, 0.5619], ["Al", 0.3209, 0.2202, 0.7064], ["O", 0.7506, 0.0076, 0.5177], ["Al", 0.1426, 0.9459, 0.5274], ["O", 0.0372, 0.7279, 0.9542], ["O", 0.0402, 0.9618, 0.9193], ["Al", 0.227, 0.1015, 0.5891], ["Al", 0.8199, 0.6133, 0.8024], ["Al", 0.1482, 0.5397, 0.6132], ["O", 0.649, 0.1132, 0.4456], ["O", 0.8672, 0.0592, 0.785], ["O", 0.2159, 0.9408, 0.5829], ["Al", 0.3307, 0.6991, 0.5257], ["Al", 0.5995, 0.6307, 0.5064], ["O", 0.1917, 0.1045, 0.5361], ["Al", 0.9979, 0.7332, 0.5706], ["Al", 0.909, 0.7913, 0.7348], ["O", 0.3691, 0.3641, 0.9831], ["Al", 0.6958, 0.3482, 0.7889], ["O", 0.5779, 0.3763, 0.8355], ["Al", 0.9351, 0.0869, 0.918], ["Al", 0.0193, 0.5417, 0.7678], ["O", 0.4717, 0.2205, 0.688], ["N", 0.3804, 0.6128, 0.7043], ["O", 0.5071, 0.9832, 0.5409], ["Al", 0.7175, 0.5518, 0.7253], ["Al", 0.2843, 0.283, 0.948], ["O", 0.9045, 0.6483, 0.7549], ["Al", 0.5689, 0.4859, 0.5964], ["Al", 0.9685, 0.6019, 0.9355], ["O", 0.3467, 0.3828, 0.4515], ["O", 0.6423, 0.1859, 0.8968], ["Al", 0.6169, 0.3525, 0.5082], ["Al", 0.283, 0.5991, 0.8194], ["Al", 0.1001, 0.4065, 0.6935], ["O", 0.5503, 0.2039, 0.5114], ["Al", 0.7545, 0.1663, 0.6255], ["O", 0.048, 0.9718, 0.6709], ["O", 0.1117, 0.3904, 0.5893], ["Al", 0.8731, 0.5916, 0.4987], ["O", 0.1831, 0.1791, 0.9729], ["O", 0.6652, 0.6892, 0.7194], ["N", 0.1655, 0.605, 0.7623], ["Al", 0.3717, 0.8623, 0.833], ["O", 0.6314, 0.6197, 0.8774], ["O", 0.2845, 0.7574, 0.8049], ["O", 0.6171, 0.0964, 0.7381], ["Al", 0.195, 0.9836, 0.9064], ["O", 0.5373, 0.9967, 0.9209], ["O", 0.065, 0.317, 0.8323], ["N", 0.741, 0.6675, 0.4806], ["N", 0.2515, 0.3692, 0.7102], ["Al", 0.2761, 0.3615, 0.5869], ["N", 0.1184, 0.6451, 0.4452], ["O", 0.937, 0.7654, 0.6812], ["O", 0.4957, 0.3937, 0.6346], ["Al", 0.015, 0.0295, 0.7668], ["Al", 0.0053, 0.2686, 0.5876], ["O", 0.709, 0.2604, 0.6692], ["Al", 0.8108, 0.1067, 0.8333], ["O", 0.6234, 0.9089, 0.7734], ["Al", 0.6407, 0.8324, 0.7246], ["Al", 0.9192, 0.8427, 0.9356], ["O", 0.5149, 0.8019, 0.8435], ["O", 0.1703, 0.5513, 0.8529], ["O", 0.9494, 0.5306, 0.8171], ["O", 0.3548, 0.2359, 0.8226], ["Al", 0.7411, 0.0145, 0.7562], ["O", 0.5231, 0.611, 0.6316], ["O", 0.0349, 0.8679, 0.7602], ["O", 0.9996, 0.1321, 0.7261], ["N", 0.0298, 0.0311, 0.4863], ["O", 0.3785, 0.7455, 0.5762], ["Al", 0.1092, 0.5752, 0.495], ["O", 0.2371, 0.5708, 0.9477], ["Al", 0.4988, 0.687, 0.8826], ["Al", 0.8944, 0.3672, 0.5073], ["Al", 0.614, 0.2456, 0.717], ["N", 0.8939, 0.6562, 0.6035], ["N", 0.7072, 0.9926, 0.8459], ["Al", 0.8903, 0.9269, 0.6707], ["Al", 0.2931, 0.5141, 0.7379], ["N", 0.7974, 0.9066, 0.7193], ["O", 0.7634, 0.7471, 0.8134], ["Al", 0.7266, 0.4144, 0.6622], ["O", 0.7651, 0.2591, 0.8287], ["Al", 0.2981, 0.1075, 0.7952], ["O", 0.0, 0.6546, 0.5243], ["Al", 0.4762, 0.5211, 0.6717], ["Al", 0.4852, 0.2348, 0.6354], ["O", 0.5756, 0.1917, 0.9772], ["O", 0.2237, 0.1039, 0.6825], ["O", 0.8856, 0.4954, 0.9658], ["Al", 0.7248, 0.5918, 0.9164], ["Al", 0.8917, 0.9511, 0.5074], ["Al", 0.9265, 0.2761, 0.7259], ["O", 0.5035, 0.9683, 0.4684], ["Al", 0.4851, 0.0056, 0.7528], ["Al", 0.6803, 0.0205, 0.8985], ["O", 0.9963, 0.8788, 0.5454], ["O", 0.6131, 0.4606, 0.6978], ["O", 0.7327, 0.5015, 0.7771], ["O", 0.1344, 0.0888, 0.7979], ["Al", 0.3013, 0.2386, 0.8744], ["O", 0.0032, 0.412, 0.7384], ["O", 0.3944, 0.9816, 0.7987], ["O", 0.3626, 0.1231, 0.7468], ["Al", 0.6783, 0.3185, 0.8714], ["Al", 0.9255, 0.6221, 0.657], ["O", 0.582, 0.8586, 0.6105], ["Al", 0.1753, 0.769, 0.7652], ["N", 0.6576, 0.6078, 0.9665], ["N", 0.5295, 0.4838, 0.4868], ["O", 0.066, 0.5335, 0.6603], ["Al", 0.4315, 0.8889, 0.5052], ["O", 0.9964, 0.2641, 0.5295], ["Al", 0.6583, 0.8524, 0.8252], ["Al", 0.0663, 0.1366, 0.6695], ["Al", 0.4543, 0.3583, 0.8031], ["Al", 0.7762, 0.5708, 0.5798], ["Al", 0.1996, 0.9432, 0.6844], ["Al", 0.3647, 0.4476, 0.5012], ["O", 0.8598, 0.2534, 0.6005], ["Al", 0.2585, 0.8042, 0.6044], ["O", 0.9417, 0.1121, 0.8627], ["O", 0.2942, 0.4967, 0.6114], ["N", 0.2508, 0.3643, 0.9011], ["O", 0.4873, 0.8797, 0.7146], ["Al", 0.8926, 0.3803, 0.9282], ["Al", 0.5335, 0.7219, 0.5948], ["O", 0.3475, 0.3376, 0.5384], ["O", 0.4754, 0.7351, 0.5034], ["O", 0.3738, 0.6032, 0.8675], ["O", 0.758, 0.4211, 0.9021], ["Al", 0.0979, 0.1729, 0.5005], ["N", 0.2645, 0.8435, 0.5005], ["O", 0.4745, 0.7629, 0.9318], ["N", 0.9483, 0.2358, 0.94], ["O", 0.5689, 0.3691, 0.5595], ["N", 0.9756, 0.4747, 0.4754], ["O", 0.8771, 0.8806, 0.4567], ["O", 0.8549, 0.6935, 0.9137], ["O", 0.7769, 0.2843, 0.7436], ["O", 0.8252, 0.4841, 0.5366], ["O", 0.993, 0.4803, 0.9016], ["Al", 0.0749, 0.1718, 0.8437], ["N", 0.3066, 0.9021, 0.8794], ["Al", 0.2628, 0.5218, 0.8986], ["O", 0.8249, 0.0355, 0.642], ["O", 0.8894, 0.8591, 0.9884], ["O", 0.7188, 0.4652, 0.6136], ["Al", 0.5262, 0.1515, 0.9314], ["O", 0.0074, 0.2862, 0.6758], ["O", 0.2467, 0.8525, 0.7266], ["Al", 0.4086, 0.9038, 0.9224], ["N", 0.5943, 0.1456, 0.6043], ["O", 0.8275, 0.5193, 0.685], ["O", 0.2913, 0.9707, 0.9522], ["N", 0.2596, 0.5621, 0.5149], ["Al", 0.3701, 0.7734, 0.7002], ["Al", 0.6123, 0.0594, 0.4986], ["O", 0.5554, 0.3159, 0.763], ["N", 0.3509, 0.2095, 0.6004], ["O", 0.3849, 0.1893, 0.9174], ["Al", 0.0479, 0.4563, 0.8525], ["Al", 0.5753, 0.9931, 0.5886], ["O", 0.14, 0.6987, 0.5957], ["O", 0.7586, 0.3147, 0.4837], ["O", 0.0946, 0.1564, 0.6132], ["N", 0.8069, 0.9887, 0.9319], ["O", 0.2931, 0.8438, 0.6549], ["Al", 0.472, 0.2397, 0.5573], ["O", 0.3618, 0.4826, 0.7893]]}, "structure_after_r2scan": {"lattice_angstrom": [[11.336, 0.0, 0.0], [0.0, 11.336, 0.0], [0.0, 0.0, 32.908]], "sites_fractional": [["Ga", 0.9815, 0.9767, 0.4339], ["Ga", 0.2193, 0.2588, 0.4424], ["Ga", 0.0154, 0.5175, 0.423], ["Ga", 0.2113, 0.7622, 0.4454], ["Ga", 0.5243, 0.019, 0.4179], ["Ga", 0.7293, 0.232, 0.4318], ["Ga", 0.4692, 0.4665, 0.4321], ["Ga", 0.7621, 0.7565, 0.4384], ["As", 0.1269, 0.3718, 0.3846], ["As", 0.3633, 0.1347, 0.3906], ["As", 0.1249, 0.8804, 0.3891], ["As", 0.3703, 0.632, 0.3947], ["As", 0.6192, 0.3717, 0.3883], ["As", 0.8787, 0.1266, 0.3907], ["As", 0.6356, 0.8636, 0.3861], ["As", 0.8687, 0.6329, 0.3857], ["Ga", 0.9991, 0.2494, 0.3447], ["Ga", 0.2529, 0.0042, 0.3457], ["Ga", 0.0022, 0.7514, 0.3454], ["Ga", 0.2544, 0.5067, 0.3472], ["Ga", 0.4941, 0.2474, 0.3453], ["Ga", 0.7539, 0.0009, 0.3457], ["Ga", 0.4964, 0.7447, 0.3467], ["Ga", 0.7482, 0.4999, 0.3453], ["As", 0.125, 0.125, 0.3014], ["As", 0.375, 0.375, 0.3014], ["As", 0.125, 0.625, 0.3014], ["As", 0.375, 0.875, 0.3014], ["As", 0.625, 0.125, 0.3014], ["As", 0.875, 0.375, 0.3014], ["As", 0.625, 0.625, 0.3014], ["As", 0.875, 0.875, 0.3014], ["Ga", 0.0, 0.0, 0.2584], ["Ga", 0.25, 0.25, 0.2584], ["Ga", 0.0, 0.5, 0.2584], ["Ga", 0.25, 0.75, 0.2584], ["Ga", 0.5, 0.0, 0.2584], ["Ga", 0.75, 0.25, 0.2584], ["Ga", 0.5, 0.5, 0.2584], ["Ga", 0.75, 0.75, 0.2584], ["As", 0.125, 0.375, 0.2153], ["As", 0.375, 0.125, 0.2153], ["As", 0.125, 0.875, 0.2153], ["As", 0.375, 0.625, 0.2153], ["As", 0.625, 0.375, 0.2153], ["As", 0.875, 0.125, 0.2153], ["As", 0.625, 0.875, 0.2153], ["As", 0.875, 0.625, 0.2153], ["Ga", 0.0, 0.25, 0.1722], ["Ga", 0.25, 0.0, 0.1722], ["Ga", 0.0, 0.75, 0.1722], ["Ga", 0.25, 0.5, 0.1722], ["Ga", 0.5, 0.25, 0.1722], ["Ga", 0.75, 0.0, 0.1722], ["Ga", 0.5, 0.75, 0.1722], ["Ga", 0.75, 0.5, 0.1722], ["As", 0.125, 0.125, 0.1292], ["As", 0.375, 0.375, 0.1292], ["As", 0.125, 0.625, 0.1292], ["As", 0.375, 0.875, 0.1292], ["As", 0.625, 0.125, 0.1292], ["As", 0.875, 0.375, 0.1292], ["As", 0.625, 0.625, 0.1292], ["As", 0.875, 0.875, 0.1292], ["Ga", 0.9985, 0.001, 0.0858], ["Ga", 0.24, 0.2571, 0.0857], ["Ga", 0.0032, 0.4946, 0.0869], ["Ga", 0.2575, 0.7491, 0.0842], ["Ga", 0.5045, 0.9928, 0.0841], ["Ga", 0.7557, 0.2449, 0.0848], ["Ga", 0.5003, 0.5038, 0.0859], ["Ga", 0.7419, 0.7592, 0.0847], ["As", 0.1181, 0.3796, 0.0378], ["As", 0.3734, 0.1281, 0.049], ["As", 0.1369, 0.8863, 0.0435], ["As", 0.3857, 0.6278, 0.0378], ["As", 0.6355, 0.3837, 0.0459], ["As", 0.8805, 0.1202, 0.0386], ["As", 0.6188, 0.8704, 0.0333], ["As", 0.879, 0.6278, 0.0503], ["Ga", 0.0195, 0.229, 0.9913], ["Ga", 0.2437, 0.034, 0.0008], ["Ga", 0.0019, 0.756, 0.0103], ["Ga", 0.2689, 0.4943, 0.9964], ["Ga", 0.4866, 0.2726, 0.0116], ["Ga", 0.7743, 0.9765, 0.9936], ["Ga", 0.5332, 0.7026, 0.984], ["Ga", 0.749, 0.5256, 0.0047], ["O", 0.1727, 0.1083, 0.8776], ["N", 0.6082, 0.606, 0.5628], ["Al", 0.3031, 0.2032, 0.7062], ["O", 0.7389, 0.9944, 0.5184], ["Al", 0.1301, 0.9352, 0.5278], ["O", 0.0226, 0.7145, 0.955], ["O", 0.0267, 0.9476, 0.9209], ["Al", 0.2134, 0.0874, 0.5896], ["Al", 0.8031, 0.5946, 0.802], ["Al", 0.1313, 0.524, 0.6137], ["O", 0.6399, 0.1053, 0.4466], ["O", 0.8495, 0.0396, 0.7857], ["O", 0.2023, 0.9269, 0.5832], ["Al", 0.3189, 0.6878, 0.5261], ["Al", 0.5875, 0.6197, 0.5071], ["O", 0.18, 0.0929, 0.5368], ["Al", 0.9838, 0.7206, 0.5712], ["Al", 0.8908, 0.7732, 0.7351], ["O", 0.3611, 0.3535, 0.9841], ["Al", 0.6799, 0.3284, 0.7887], ["O", 0.5597, 0.3567, 0.8366], ["Al", 0.9216, 0.0726, 0.9187], ["Al", 0.0024, 0.5226, 0.7679], ["O", 0.4543, 0.2045, 0.6881], ["N", 0.3637, 0.5955, 0.7053], ["O", 0.4934, 0.9695, 0.541], ["Al", 0.6999, 0.5336, 0.7256], ["Al", 0.2762, 0.2714, 0.9487], ["O", 0.8884, 0.6303, 0.7555], ["Al", 0.5539, 0.4725, 0.5966], ["Al", 0.9533, 0.5882, 0.936], ["O", 0.335, 0.3749, 0.4523], ["O", 0.63, 0.1682, 0.898], ["Al", 0.6033, 0.3394, 0.5089], ["Al", 0.2645, 0.5811, 0.8188], ["Al", 0.0832, 0.3878, 0.6934], ["O", 0.5373, 0.191, 0.5119], ["Al", 0.7379, 0.1497, 0.6258], ["O", 0.0302, 0.9535, 0.6714], ["O", 0.0956, 0.374, 0.5904], ["Al", 0.8613, 0.5807, 0.4989], ["O", 0.1756, 0.1704, 0.9754], ["O", 0.6484, 0.6717, 0.7222], ["N", 0.1496, 0.5856, 0.7638], ["Al", 0.3544, 0.8449, 0.8332], ["O", 0.6136, 0.6015, 0.8795], ["O", 0.266, 0.7403, 0.8057], ["O", 0.5989, 0.0793, 0.7381], ["Al", 0.1809, 0.9679, 0.9072], ["O", 0.5244, 0.9796, 0.9232], ["O", 0.0483, 0.3001, 0.834], ["N", 0.7296, 0.6588, 0.482], ["N", 0.2335, 0.3514, 0.711], ["Al", 0.2607, 0.3463, 0.5874], ["N", 0.115, 0.6328, 0.4463], ["O", 0.9184, 0.7474, 0.6817], ["O", 0.483, 0.3789, 0.6351], ["Al", 0.9976, 0.0114, 0.767], ["Al", 0.9897, 0.2519, 0.5876], ["O", 0.6915, 0.2442, 0.6696], ["Al", 0.7945, 0.0874, 0.8338], ["O", 0.6069, 0.8927, 0.7741], ["Al", 0.6234, 0.8152, 0.7252], ["Al", 0.905, 0.8301, 0.9371], ["O", 0.4984, 0.7852, 0.8439], ["O", 0.1537, 0.5343, 0.8536], ["O", 0.9322, 0.5127, 0.8176], ["O", 0.3377, 0.2176, 0.8232], ["Al", 0.7238, 0.998, 0.7558], ["O", 0.5078, 0.597, 0.6323], ["O", 0.0169, 0.8496, 0.7613], ["O", 0.9818, 0.1137, 0.7267], ["N", 0.0201, 0.0191, 0.4878], ["O", 0.3638, 0.7301, 0.5769], ["Al", 0.0974, 0.5627, 0.4965], ["O", 0.2273, 0.5576, 0.9481], ["Al", 0.482, 0.6704, 0.8825], ["Al", 0.8829, 0.3562, 0.5075], ["Al", 0.5961, 0.2282, 0.7169], ["N", 0.8805, 0.6406, 0.6036], ["N", 0.6933, 0.9718, 0.8477], ["Al", 0.8724, 0.9084, 0.671], ["Al", 0.2762, 0.4953, 0.738], ["N", 0.7797, 0.8888, 0.7197], ["O", 0.7461, 0.7273, 0.8144], ["Al", 0.7078, 0.3984, 0.662], ["O", 0.748, 0.2404, 0.8292], ["Al", 0.2812, 0.0902, 0.7951], ["O", 0.9881, 0.6445, 0.5243], ["Al", 0.4591, 0.5058, 0.6718], ["Al", 0.4709, 0.2203, 0.6354], ["O", 0.5641, 0.1755, 0.9783], ["O", 0.2056, 0.0856, 0.683], ["O", 0.8735, 0.4805, 0.9671], ["Al", 0.7092, 0.5766, 0.9176], ["Al", 0.8811, 0.9392, 0.5082], ["Al", 0.9094, 0.2575, 0.7258], ["O", 0.4948, 0.9571, 0.4681], ["Al", 0.4673, 0.9882, 0.7526], ["Al", 0.6666, 0.002, 0.8998], ["O", 0.9838, 0.8667, 0.5465], ["O", 0.5957, 0.4437, 0.6984], ["O", 0.7161, 0.4819, 0.7775], ["O", 0.1173, 0.0713, 0.7987], ["Al", 0.2857, 0.2219, 0.8752], ["O", 0.9864, 0.3927, 0.7387], ["O", 0.3769, 0.9642, 0.7989], ["O", 0.3454, 0.1064, 0.7469], ["Al", 0.6625, 0.3008, 0.8718], ["Al", 0.9086, 0.6049, 0.6571], ["O", 0.5642, 0.8454, 0.6118], ["Al", 0.1583, 0.7503, 0.7654], ["N", 0.6461, 0.5952, 0.9686], ["N", 0.5171, 0.4722, 0.4883], ["O", 0.0488, 0.5167, 0.6609], ["Al", 0.4201, 0.8775, 0.5042], ["O", 0.9832, 0.2517, 0.5299], ["Al", 0.6422, 0.8345, 0.8253], ["Al", 0.049, 0.1179, 0.6694], ["Al", 0.4377, 0.3401, 0.8035], ["Al", 0.7618, 0.557, 0.5799], ["Al", 0.1822, 0.9252, 0.6844], ["Al", 0.3518, 0.4359, 0.5023], ["O", 0.8448, 0.236, 0.6013], ["Al", 0.2436, 0.7896, 0.6043], ["O", 0.9252, 0.0959, 0.8637], ["O", 0.2772, 0.48, 0.6131], ["N", 0.2392, 0.3491, 0.9022], ["O", 0.4696, 0.8613, 0.7154], ["Al", 0.8784, 0.3649, 0.9291], ["Al", 0.5188, 0.7079, 0.5954], ["O", 0.3318, 0.3243, 0.5387], ["O", 0.4628, 0.7235, 0.5036], ["O", 0.3574, 0.5873, 0.8673], ["O", 0.7419, 0.4033, 0.9035], ["Al", 0.0879, 0.1624, 0.5007], ["N", 0.2535, 0.8322, 0.501], ["O", 0.4601, 0.7469, 0.9322], ["N", 0.9353, 0.2208, 0.9419], ["O", 0.5529, 0.3557, 0.5598], ["N", 0.9652, 0.4642, 0.4759], ["O", 0.8698, 0.8692, 0.4576], ["O", 0.838, 0.6802, 0.9159], ["O", 0.7605, 0.2644, 0.7441], ["O", 0.8139, 0.4728, 0.5367], ["O", 0.9769, 0.4664, 0.9023], ["Al", 0.0587, 0.1543, 0.8442], ["N", 0.2916, 0.8859, 0.8801], ["Al", 0.2485, 0.5063, 0.8986], ["O", 0.8069, 0.0185, 0.6429], ["O", 0.8813, 0.8501, 0.9907], ["O", 0.7037, 0.4515, 0.6137], ["Al", 0.5137, 0.1348, 0.9324], ["O", 0.9915, 0.2672, 0.6762], ["O", 0.2284, 0.8335, 0.7266], ["Al", 0.3942, 0.8883, 0.9226], ["N", 0.5787, 0.1301, 0.6049], ["O", 0.8091, 0.5034, 0.6852], ["O", 0.2785, 0.9563, 0.9531], ["N", 0.247, 0.5505, 0.5164], ["Al", 0.3526, 0.7557, 0.7], ["Al", 0.6017, 0.0479, 0.4987], ["O", 0.539, 0.2971, 0.7637], ["N", 0.336, 0.1957, 0.6012], ["O", 0.3725, 0.1739, 0.9184], ["Al", 0.0307, 0.4407, 0.8528], ["Al", 0.5585, 0.9789, 0.5889], ["O", 0.1251, 0.6839, 0.5968], ["O", 0.7463, 0.3035, 0.4852], ["O", 0.0789, 0.1396, 0.6134], ["N", 0.7942, 0.9739, 0.9337], ["O", 0.2766, 0.827, 0.6551], ["Al", 0.4563, 0.2257, 0.5574], ["O", 0.3448, 0.4635, 0.7899]]}, "definitions": "The barrier for holes is the channel's valence edge less the insulator's, and that for electrons is the insulator's conduction edge less the channel's. By our own rule, the glass's valence edge passes over one filled level for every 20 anions, which in oxides usually puts it 0.2 to 0.7 eV under the highest, and with nitrogen can put it further. Its conduction edge passes over up to as many empty levels that are spread over fewer than ten atoms.", "run_times": ["r²SCAN and HSE06 on the channel's crystal in our DFT code (8 atoms): 46 s on 16 vCPUs (Intel Xeon).", "melt, quench and vibrations of the glass with PET-MAD, 6 runs (130 atoms): 1,934 to 3,005 s each on 4 vCPUs (AMD EPYC).", "r²SCAN relaxation of the glass in our DFT code, 6 runs (130 atoms): 76 to 394 s each on 16 vCPUs (AMD EPYC, Intel Xeon).", "levels of the glass in our DFT code, once with HSE06 and twice with dielectric-dependent PBE0, 6 runs (130 atoms): 138 to 437 s each on 16 vCPUs (AMD EPYC, Intel Xeon).", "melt and quench of the insulator on the channel with PET-MAD, 10 runs (262 atoms): 598 to 1,761 s each on 16 vCPUs (AMD EPYC, Intel Xeon).", "r²SCAN relaxation of the stack in our DFT code, 10 runs (262 atoms): 193 to 485 s each on 16 vCPUs (Intel Xeon)."]}